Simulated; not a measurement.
{"formula": "Sr8Al7", "space_group": "P2_13", "property": "relaxed structure and formation energy", "method": {"name": "r²SCAN", "program": "dft", "known_error": "On alloys and other crystals with few anions or none in our tests, it missed measured formation enthalpies by 0.05 eV per atom and volumes by 1.5% on average. Its competing phases and elements may have used one too. Put on one zero, their energies agreed within 0.13 meV per atom in nine of ten, but about one magnetic run in fifty ended in another state."}, "notes": ["A learned potential took the relaxation's first steps, and DFT finished it. No distortion of lower symmetry was looked for, except any that an order of spins or orbitals brings, so the crystal may be unstable against one.", "The hull is built from a list of measured and predicted phases of these elements, in the same method. Most of those were relaxed by a learned potential and then loosely by DFT, which in a few left the potential's cell as it was.", "A label such as Sr1 counts that element's sites, in the structure's order.", "The formation energy is relative to fcc Sr (ferromagnetic in r²SCAN, unlike the real metal; the moments lower it by about 8 meV per atom) and fcc Al.", "Our list of phases has no other structure of this formula, so none was compared."], "caution": "Some of these results are doubtful; see the notes after them.", "values": {"formation_energy_eV_per_atom": -0.246, "energy_above_hull_meV_per_atom": 0, "cohesive_energy_eV_per_atom": 2.88, "band_gap_eV": 0.0, "states_at_fermi_level_per_eV_per_atom": 0.18, "unenhanced_sommerfeld_coefficient_mJ_per_K2_per_mol_of_atoms": 0.43, "density_g_per_cm3": 2.85, "volume_Å3_per_atom": 34.62, "magnetic_order": "ferromagnetic", "kind_of_order_is_decided_in_this_method": false, "net_moment_μB_per_formula_unit": 2.86, "dimensions_of_bonding": 3, "is_polar": false, "nearest_neighbours_Å": {"Al–Al": 2.67, "Sr–Al": 3.34}, "neighbours": {"Sr1": "6 Al (3 at 3.50 and 3 at 3.54 Å) and 6 Sr (3 at 4.21 and 3 at 4.27 Å)", "Sr2": "6 Al (3 at 3.46 and 3 at 3.47 Å) and 6 Sr (3 at 4.08 and 3 at 4.15 Å)", "Sr3": "6 Al at 3.34 to 3.61 Å and 9 Sr at 4.09 to 4.47 Å", "Sr4": "5 Al at 3.34 to 3.60 Å and 9 Sr at 4.08 to 4.27 Å", "Al1": "3 Al at 2.73 Å and 6 Sr (3 at 3.41 and 3 at 3.56 Å)", "Al2": "2 Al at 2.67 Å (60° apart) and 7 Sr at 3.34 to 3.60 Å", "Al3": "3 Al (2 at 2.69 and 1 at 2.73 Å) and 6 Sr at 3.38 to 3.61 Å"}, "lowest_mixture_of_other_formulas": [{"formula": "Sr4Al5", "space_group": "P6_3/mmc", "share_of_atoms": 0.84, "formation_energy_eV_per_atom": -0.282, "structure_is_by_analogy": true}, {"formula": "Sr", "share_of_atoms": 0.16}], "energy_above_that_mixture_meV_per_atom": -10}, "structure": {"cell": {"a": 12.759}, "sites": [["Sr", "4a", 0.065, 0.065, 0.065], ["Sr", "4a", 0.4366, 0.4366, 0.4366], ["Sr", "12b", 0.0467, 0.7719, 0.6877], ["Sr", "12b", 0.051, 0.7554, 0.1919], ["Al", "4a", 0.8193, 0.8193, 0.8193], ["Al", "12b", 0.0004, 0.3314, 0.0629], ["Al", "12b", 0.0052, 0.3263, 0.5583]], "relaxed_in": "r²SCAN", "before_relaxation": {"source": "a calculated one from the Materials Project", "space_group": "P2_13", "cell": {"a": 12.727}, "sites": [["Sr", "4a", 0.0656, 0.0656, 0.0656], ["Sr", "4a", 0.4356, 0.4356, 0.4356], ["Sr", "12b", 0.0469, 0.773, 0.687], ["Sr", "12b", 0.0524, 0.7558, 0.1906], ["Al", "4a", 0.8196, 0.8196, 0.8196], ["Al", "12b", 0.0013, 0.3314, 0.0636], ["Al", "12b", 0.0034, 0.3273, 0.5591]]}}, "notes_on_the_results": {"notes": ["The states at the Fermi level are averaged over about 0.1 eV. Its bands overlap so little that this average may be what gives it most of them, so they and the Sommerfeld coefficient are only rough.", "The relaxed crystal is itself among the listed phases, one from the Materials Project, and the Materials Project or the COD lists a sample in its space group.", "The magnetic order is undecided, since a rougher run with opposed spins, which are slight within the atomic spheres, ended near or below parallel spins and wasn't followed up. DFT often gives a metal weak moments that the real one lacks, so this one's may not be real.", "It has no gap, as the valence and conduction bands overlap, by at least 0.03 eV."]}, "run_times": {"relaxation_and_ground_state": ["The learned potential PET-MAD, first guess at the structure, which DFT may not use (60 atoms): 13 s on 4 vCPUs (Intel Xeon).", "r²SCAN single point, 12 runs: from 21 s (60 atoms, 3×3×3 k-mesh, light settings) to 3.9 min (60 atoms, 3×3×3 k-mesh, spin-polarised, light settings) on 16 vCPUs (AMD EPYC), summing to 20 min.", "r²SCAN relaxation, 2 runs (60 atoms, 3×3×3 k-mesh): 63 s (5 steps) and 2.1 min (spin-polarised, 4 steps) on 16 vCPUs (AMD EPYC).", "r²SCAN single point with band energies, 5 runs (60 atoms, 54 k-points, spin-polarised): from 2.8 min (bands at 10 k-points) to 4.7 min (bands at 19 k-points) on 16 vCPUs (AMD EPYC), summing to 20 min.", "Together these used 12 vCPU-hours."]}}